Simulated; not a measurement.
{"series": "Wet etching by HF, with 3 further water molecules: MF₃–NHM(OH)₃", "what_changes": "the element M", "about": "These values are gathered from the members' own records, and the series may have further members that aren't given here. A pair of members is compared in the methods that have both. The methods disagree on it if two put it in opposite orders, each by more than any stated margin, and it's otherwise too close to tell if one is within that margin. Signs are counted likewise. A percentage is null where the mean size is within the margin. Agreement between methods doesn't show that they're right.", "quantities": [{"quantity": "the free-energy barrier at 25 °C, in kJ/mol, as the largest rise from the separate reactants, their complex or an intermediate", "methods_and_checks": ["Each cluster is a free molecule, whose name gives the bond that breaks after a dash, or as atoms 1 and 2 of its SMILES, and one step's rate isn't a film's etch rate. The functionals' values are def2-TZVPD single points by PySCF 2.15.1, in SMD water unless another continuum is named, on B3LYP-D4's structures, which a learned potential proposed, and with B3LYP-D4's vibrations. Any CCSD(T) is Psi4 1.11's DLPNO, with MP2's correction to the basis limit and ωB97M-V's solvation. The separate reactants are the cluster alone, and the etchant with its waters, each at 1 mol/L but for water, which is pure. Every method's barrier is along the path whose top is the lowest found by ωB97M-V, though it may start from a minimum beside that path, and every method's highest free energy is on that same path, which needn't be the lowest by the other methods. These calculations missed their check against measurements. ωB97M-V's barriers are 13 kJ/mol (17%) off on average for molecules in water, and order 49 of 53 clearly different pairs rightly, but its differences are about as far off as the measured ones are large. Against films' etch rates it's 27 kJ/mol (30%) off for Si, Ge and their compounds, and 44 (54%) too low for metals' oxides. It orders only 24 of 35 clear pairs of films rightly, and wrongly makes nitride faster than silica in dilute HF, and Ge slower than Si in H₂O₂.", {"for": ["SnF₃–NHSn(OH)₃", "TiF₃–NHTi(OH)₃", "ZrF₃–NHZr(OH)₃", "HfF₃–NHHf(OH)₃"], "about": "A metal starts with at most four neighbours here, fewer than it has in many solids, and so may react far more easily than its film. Its levels include its uptake of water, which is taken to be fast, so they aren't like for like with a nonmetal's. It can take up only the case's own few waters, which it shares with any second metal, so it may still have too few."}], "members": [{"member": "SiF₃–NHSi(OH)₃", "note": "Associative.", "ωB97M-V": 35.6, "PBE0-D3(BJ)": 28.1, "r²SCAN-D4": 29.2, "LC-ωPBE-D3(BJ)": 36.2, "ωB97M-V in C-PCM": 34.5}, {"member": "GeF₃–NHGe(OH)₃", "note": "Associative.", "ωB97M-V": 57.0, "PBE0-D3(BJ)": 51.3, "r²SCAN-D4": 54.5, "LC-ωPBE-D3(BJ)": 56.5, "ωB97M-V in C-PCM": 50.3}, {"member": "SnF₃–NHSn(OH)₃", "note": "Binding first. Its record lists a doubt.", "ωB97M-V": 96.0, "PBE0-D3(BJ)": 96.3, "r²SCAN-D4": 100.7, "LC-ωPBE-D3(BJ)": 101.2, "ωB97M-V in C-PCM": 88.2}, {"member": "TiF₃–NHTi(OH)₃", "note": "Binding first.", "ωB97M-V": 34.8, "PBE0-D3(BJ)": 38.3, "r²SCAN-D4": 33.9, "LC-ωPBE-D3(BJ)": 38.2, "ωB97M-V in C-PCM": 31.8}, {"member": "ZrF₃–NHZr(OH)₃", "note": "Binding first.", "ωB97M-V": 60.8, "PBE0-D3(BJ)": 55.3, "r²SCAN-D4": 56.7, "LC-ωPBE-D3(BJ)": 64.2, "ωB97M-V in C-PCM": 69.4}, {"member": "HfF₃–NHHf(OH)₃", "note": "Binding first.", "ωB97M-V": 69.9, "PBE0-D3(BJ)": 63.9, "r²SCAN-D4": 64.4, "LC-ωPBE-D3(BJ)": 72.9, "ωB97M-V in C-PCM": 81.5}], "agreement": {"margin": 4.0, "all methods": {"on_each_member's_sign": {"agree": 6, "disagree": 0}, "on_each_pair's_order": {"agree": 13, "disagree": 0, "too_close_to_tell": 2}}, "PBE0-D3(BJ) against ωB97M-V": {"on_each_member's_sign": {"agree": 6, "disagree": 0}, "on_each_pair's_order": {"agree": 13, "disagree": 0, "too_close_to_tell": 2}, "mean_difference": -3.48, "mean_absolute_difference_as_percent_of_the_mean_size": 8.0, "mean_absolute_difference_in_changes_between_members_as_percent_of_their_mean_size": 18.0}, "r²SCAN-D4 against ωB97M-V": {"on_each_member's_sign": {"agree": 6, "disagree": 0}, "on_each_pair's_order": {"agree": 13, "disagree": 0, "too_close_to_tell": 2}, "mean_difference": -2.45, "mean_absolute_difference_as_percent_of_the_mean_size": 6.8, "mean_absolute_difference_in_changes_between_members_as_percent_of_their_mean_size": 17.2}, "LC-ωPBE-D3(BJ) against ωB97M-V": {"on_each_member's_sign": {"agree": 6, "disagree": 0}, "on_each_pair's_order": {"agree": 13, "disagree": 0, "too_close_to_tell": 2}, "mean_difference": 2.52, "mean_absolute_difference_as_percent_of_the_mean_size": 4.5, "mean_absolute_difference_in_changes_between_members_as_percent_of_their_mean_size": 9.0}, "ωB97M-V in C-PCM against ωB97M-V": {"on_each_member's_sign": {"agree": 6, "disagree": 0}, "on_each_pair's_order": {"agree": 13, "disagree": 0, "too_close_to_tell": 2}, "mean_difference": 0.267, "mean_absolute_difference_as_percent_of_the_mean_size": 11.0, "mean_absolute_difference_in_changes_between_members_as_percent_of_their_mean_size": 35.1}}}, {"quantity": "the path's highest free energy above the separate reactants at 25 °C, in kJ/mol", "methods_and_checks": ["Each cluster is a free molecule, whose name gives the bond that breaks after a dash, or as atoms 1 and 2 of its SMILES, and one step's rate isn't a film's etch rate. The functionals' values are def2-TZVPD single points by PySCF 2.15.1, in SMD water unless another continuum is named, on B3LYP-D4's structures, which a learned potential proposed, and with B3LYP-D4's vibrations. Any CCSD(T) is Psi4 1.11's DLPNO, with MP2's correction to the basis limit and ωB97M-V's solvation. The separate reactants are the cluster alone, and the etchant with its waters, each at 1 mol/L but for water, which is pure. Every method's barrier is along the path whose top is the lowest found by ωB97M-V, though it may start from a minimum beside that path, and every method's highest free energy is on that same path, which needn't be the lowest by the other methods. These calculations missed their check against measurements. ωB97M-V's barriers are 13 kJ/mol (17%) off on average for molecules in water, and order 49 of 53 clearly different pairs rightly, but its differences are about as far off as the measured ones are large. Against films' etch rates it's 27 kJ/mol (30%) off for Si, Ge and their compounds, and 44 (54%) too low for metals' oxides. It orders only 24 of 35 clear pairs of films rightly, and wrongly makes nitride faster than silica in dilute HF, and Ge slower than Si in H₂O₂.", {"for": ["SnF₃–NHSn(OH)₃", "TiF₃–NHTi(OH)₃", "ZrF₃–NHZr(OH)₃", "HfF₃–NHHf(OH)₃"], "about": "A metal starts with at most four neighbours here, fewer than it has in many solids, and so may react far more easily than its film. Its levels include its uptake of water, which is taken to be fast, so they aren't like for like with a nonmetal's. It can take up only the case's own few waters, which it shares with any second metal, so it may still have too few."}], "members": [{"member": "SiF₃–NHSi(OH)₃", "ωB97M-V": 27.7, "PBE0-D3(BJ)": 27.6, "r²SCAN-D4": 20.6, "LC-ωPBE-D3(BJ)": 29.7, "ωB97M-V in C-PCM": 34.5}, {"member": "GeF₃–NHGe(OH)₃", "ωB97M-V": 27.1, "PBE0-D3(BJ)": 24.2, "r²SCAN-D4": 18.6, "LC-ωPBE-D3(BJ)": 29.3, "ωB97M-V in C-PCM": 29.0}, {"member": "SnF₃–NHSn(OH)₃", "ωB97M-V": -88.3, "PBE0-D3(BJ)": -78.2, "r²SCAN-D4": -106.4, "LC-ωPBE-D3(BJ)": -86.6, "ωB97M-V in C-PCM": -89.2}, {"member": "TiF₃–NHTi(OH)₃", "ωB97M-V": -57.3, "PBE0-D3(BJ)": -34.5, "r²SCAN-D4": -51.9, "LC-ωPBE-D3(BJ)": -54.3, "ωB97M-V in C-PCM": -62.4}, {"member": "ZrF₃–NHZr(OH)₃", "ωB97M-V": -134.8, "PBE0-D3(BJ)": -106.2, "r²SCAN-D4": -126.9, "LC-ωPBE-D3(BJ)": -135.4, "ωB97M-V in C-PCM": -161.1}, {"member": "HfF₃–NHHf(OH)₃", "ωB97M-V": -147.6, "PBE0-D3(BJ)": -118.0, "r²SCAN-D4": -139.5, "LC-ωPBE-D3(BJ)": -147.9, "ωB97M-V in C-PCM": -176.4}], "agreement": {"margin": 4.0, "all methods": {"on_each_member's_sign": {"agree": 6, "disagree": 0}, "on_each_pair's_order": {"agree": 14, "disagree": 0, "too_close_to_tell": 1}}, "PBE0-D3(BJ) against ωB97M-V": {"on_each_member's_sign": {"agree": 6, "disagree": 0}, "on_each_pair's_order": {"agree": 14, "disagree": 0, "too_close_to_tell": 1}, "mean_difference": 14.7, "mean_absolute_difference_as_percent_of_the_mean_size": 19.5, "mean_absolute_difference_in_changes_between_members_as_percent_of_their_mean_size": 18.8}, "r²SCAN-D4 against ωB97M-V": {"on_each_member's_sign": {"agree": 6, "disagree": 0}, "on_each_pair's_order": {"agree": 14, "disagree": 0, "too_close_to_tell": 1}, "mean_difference": -2.05, "mean_absolute_difference_as_percent_of_the_mean_size": 11.4, "mean_absolute_difference_in_changes_between_members_as_percent_of_their_mean_size": 13.8}, "LC-ωPBE-D3(BJ) against ωB97M-V": {"on_each_member's_sign": {"agree": 6, "disagree": 0}, "on_each_pair's_order": {"agree": 14, "disagree": 0, "too_close_to_tell": 1}, "mean_difference": 1.33, "mean_absolute_difference_as_percent_of_the_mean_size": 2.0, "mean_absolute_difference_in_changes_between_members_as_percent_of_their_mean_size": 1.9}, "ωB97M-V in C-PCM against ωB97M-V": {"on_each_member's_sign": {"agree": 6, "disagree": 0}, "on_each_pair's_order": {"agree": 14, "disagree": 0, "too_close_to_tell": 1}, "mean_difference": -8.73, "mean_absolute_difference_as_percent_of_the_mean_size": 14.5, "mean_absolute_difference_in_changes_between_members_as_percent_of_their_mean_size": 19.2}}}, {"quantity": "the free energy of the whole reaction with the neutral reagent, between separate molecules with no explicit water at 25 °C, in kJ/mol", "methods_and_checks": ["Each cluster is a free molecule, whose name gives the bond that breaks after a dash, or as atoms 1 and 2 of its SMILES, and one step's rate isn't a film's etch rate. The functionals' values are def2-TZVPD single points by PySCF 2.15.1, in SMD water unless another continuum is named, on B3LYP-D4's structures, which a learned potential proposed, and with B3LYP-D4's vibrations. Any CCSD(T) is Psi4 1.11's DLPNO, with MP2's correction to the basis limit and ωB97M-V's solvation. The separate reactants are the cluster alone, and the etchant with its waters, each at 1 mol/L but for water, which is pure.", "Against eight measured equilibria, ωB97M-V's net reactions are 28 kJ/mol (109%) too favourable for the four in which HF replaces a borate's OH, and 6 (47%) off on average for the rest.", "Against the NBS tables (Wagman et al., J. Phys. Chem. Ref. Data 11, Suppl. 2, 1982), ωB97M-V in SMD hydrates a lone HF 14 kJ/mol (43%) too weakly, and a water 4 kJ/mol (16%) too strongly, which by itself makes the side with HF too high."], "members": [{"member": "SiF₃–NHSi(OH)₃", "ωB97M-V": -43.1, "PBE0-D3(BJ)": -40.6, "r²SCAN-D4": -48.9, "LC-ωPBE-D3(BJ)": -37.7, "CCSD(T)": -46.7, "ωB97M-V in C-PCM": -44.3}, {"member": "GeF₃–NHGe(OH)₃", "ωB97M-V": -1.8, "PBE0-D3(BJ)": 0.1, "r²SCAN-D4": -7.6, "LC-ωPBE-D3(BJ)": 2.3, "CCSD(T)": 1.5, "ωB97M-V in C-PCM": 1.9}, {"member": "SnF₃–NHSn(OH)₃", "ωB97M-V": -6.5, "PBE0-D3(BJ)": -4.3, "r²SCAN-D4": -13.3, "LC-ωPBE-D3(BJ)": -5.1, "CCSD(T)": -1.8, "ωB97M-V in C-PCM": -3.3}, {"member": "TiF₃–NHTi(OH)₃", "note": "The form of [NH2][Ti]([OH])([OH])[OH] that is used has NH₃(Ti) and O(Ti) in place of the named form's NH₂(Ti) and OH(Ti), since none was found that is clearly lower by ωB97M-V.", "ωB97M-V": -110.4, "PBE0-D3(BJ)": -105.6, "r²SCAN-D4": -114.2, "LC-ωPBE-D3(BJ)": -122.1, "CCSD(T)": -123.9, "ωB97M-V in C-PCM": -97.8}, {"member": "ZrF₃–NHZr(OH)₃", "note": "The form of [NH2][Zr]([OH])([OH])[OH] that is used has NH₃(Zr) and O(Zr) in place of the named form's NH₂(Zr) and OH(Zr), since none was found that is clearly lower by ωB97M-V.", "ωB97M-V": -104.8, "PBE0-D3(BJ)": -102.2, "r²SCAN-D4": -111.2, "LC-ωPBE-D3(BJ)": -112.2, "CCSD(T)": -118.6, "ωB97M-V in C-PCM": -80.8}, {"member": "HfF₃–NHHf(OH)₃", "ωB97M-V": -99.7, "PBE0-D3(BJ)": -94.6, "r²SCAN-D4": -101.2, "LC-ωPBE-D3(BJ)": -103.4, "CCSD(T)": -96.3, "ωB97M-V in C-PCM": -91.0}], "agreement": {"margin": 4.0, "all methods": {"on_each_member's_sign": {"agree": 4, "disagree": 0, "too_close_to_tell": 2}, "on_each_pair's_order": {"agree": 12, "disagree": 1, "too_close_to_tell": 2}}, "PBE0-D3(BJ) against ωB97M-V": {"on_each_member's_sign": {"agree": 5, "disagree": 0, "too_close_to_tell": 1}, "on_each_pair's_order": {"agree": 14, "disagree": 0, "too_close_to_tell": 1}, "mean_difference": 3.18, "mean_absolute_difference_as_percent_of_the_mean_size": 5.2, "mean_absolute_difference_in_changes_between_members_as_percent_of_their_mean_size": 2.7}, "r²SCAN-D4 against ωB97M-V": {"on_each_member's_sign": {"agree": 5, "disagree": 0, "too_close_to_tell": 1}, "on_each_pair's_order": {"agree": 14, "disagree": 0, "too_close_to_tell": 1}, "mean_difference": -5.02, "mean_absolute_difference_as_percent_of_the_mean_size": 8.2, "mean_absolute_difference_in_changes_between_members_as_percent_of_their_mean_size": 3.8}, "LC-ωPBE-D3(BJ) against ωB97M-V": {"on_each_member's_sign": {"agree": 5, "disagree": 0, "too_close_to_tell": 1}, "on_each_pair's_order": {"agree": 15, "disagree": 0}, "mean_difference": -1.98, "mean_absolute_difference_as_percent_of_the_mean_size": 9.2, "mean_absolute_difference_in_changes_between_members_as_percent_of_their_mean_size": 14.0}, "CCSD(T) against ωB97M-V": {"on_each_member's_sign": {"agree": 4, "disagree": 0, "too_close_to_tell": 2}, "on_each_pair's_order": {"agree": 14, "disagree": 0, "too_close_to_tell": 1}, "mean_difference": -3.25, "mean_absolute_difference_as_percent_of_the_mean_size": 11.5, "mean_absolute_difference_in_changes_between_members_as_percent_of_their_mean_size": 16.8}, "ωB97M-V in C-PCM against ωB97M-V": {"on_each_member's_sign": {"agree": 4, "disagree": 0, "too_close_to_tell": 2}, "on_each_pair's_order": {"agree": 14, "disagree": 1}, "mean_difference": 8.5, "mean_absolute_difference_as_percent_of_the_mean_size": 14.6, "mean_absolute_difference_in_changes_between_members_as_percent_of_their_mean_size": 17.8}}}]}